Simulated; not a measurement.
{"material": "amorphous Si₉₂B₈ oxynitride with 7% N", "family": "silicate glasses and oxynitrides", "design": {"base": "Si", "second": "B", "second_percent": 8, "third": null, "third_percent": 0, "fourth": null, "fourth_percent": 0, "nitrogen": 7}, "nominal_atomic_percent": {"B": 2.76, "N": 4.58, "O": 60.86, "Si": 31.79}, "method": "One cell of this glass, which learned potentials quenched from the melt and DFT then relaxed. One cell's values scatter about the glass's. Springs kept the hot anions from pairing. So fast a quench leaves more disorder than a real glass has, and the composition may really crystallise or unmix. VASP then calculated the cells in r²SCAN+rVV10 at one k-point, without spin. A cell counts as relaxed if no force is over 0.15 eV/Å. A learned potential proposes how the ions follow a strain or a field, and directions in which it slides are pinned. That can leave one cell's modulus a fifth too high. The moduli are Voigt's averages, an upper bound. Neighbours are counted within 1.32 times the cation's usual distance to its three nearest anions, and their means are over the cations. The mean bond length averages each kind of bond's median. The formation energy is from the elements' crystals and molecules, whose runs had their own cutoff and k-meshes, with no correction. The electrons' responses are plain r²SCAN's. The spectrum is of independent electrons on a finer mesh, with the empty bands raised by HSE06's shift. Tauc's line is fitted where α is 30,000 to 200,000 per cm, and no gap is given where it ends well below the cells' lowest transitions. The index is at 633 nm, from ε∞ in a finite field, with that spectrum's dispersion.", "check_against_measurements": {"summary": "Against measurements on dense films and bulk glasses of oxides and oxynitrides, this method's mean error, and its root-mean-square error in a change, were: density 1% low and 5% (45 cases); Young's modulus 18% low and 21% (29 cases); index 1% high and 3% (34 cases); dielectric constant κ 3% low and 37% (76 cases); Tauc gap 13% low and 23% (31 cases, and 1 with no value). Over amorphous materials of all sorts, they were 1% high and 2% for 50 bond lengths, and 1% high and 13% for 53 coordination numbers. No formation energy or thermal conductivity was compared.", "properties": {"density": {"bar": "met", "least_change_taken_as_resolved": "12%"}, "Young's modulus": {"bar": "missed, with an error in a change of 21% (23% among films), against a bar of 11% and 64% for predicting no change", "least_change_taken_as_resolved": "26%"}, "refractive index": {"bar": "missed, with an error in a change of 4.1% among films, against a bar of 3.5% and 19% for predicting no change", "least_change_taken_as_resolved": "7%"}, "dielectric constant κ": {"bar": "missed, with an error in a change of 37% (45% among films), against a bar of 15% and 90% for predicting no change", "least_change_taken_as_resolved": "57%"}, "Tauc gap": {"bar": "missed, with an error in a change of 23%, against a bar of 9% and 39% for predicting no change", "least_change_taken_as_resolved": "26%"}, "mean bond length": {"bar": "missed, with an error in a change of 2.7% among films, against a bar of 2% and 22% for predicting no change", "least_change_taken_as_resolved": "4%"}, "mean coordination number": {"bar": "missed, with an error in a change of 13% (15% among films), against a bar of 10% and 69% for predicting no change", "least_change_taken_as_resolved": "17%"}}}, "atoms_in_the_cell": {"B": 2, "N": 4, "O": 61, "Si": 32}, "density_g_per_cm3": 2.348, "youngs_modulus_gpa": 77.881, "mean_coordination": 3.912, "mean_bond_length_angstrom": 1.618, "formation_energy_ev_per_atom": -2.802, "static_dielectric_constant": 4.173, "refractive_index": 1.517, "tauc_gap_ev": 6.989, "bulk_modulus_gpa": 54.495, "shear_modulus_gpa": 30.861, "electronic_dielectric_constant": 2.273, "hse06_gap_between_levels_at_gamma_ev": 5.902, "failures": [], "structure_from_the_learned_potential": {"cubic_cell_side_angstrom": 11.156, "positions_angstrom": {"B": [[2.792, 5.532, 6.864], [5.307, 9.638, 7.12]], "N": [[7.873, 4.498, 1.352], [0.421, 6.444, 10.01], [10.003, 7.731, 5.707], [9.085, 2.41, 9.229]], "O": [[9.761, 8.838, 11.096], [4.822, 8.108, 10.92], [8.346, 1.725, 0.598], [4.006, 9.3, 1.824], [5.021, 10.688, 10.921], [6.29, 3.336, 5.227], [0.153, 2.454, 5.185], [2.157, 1.109, 6.051], [10.787, 5.036, 5.287], [7.33, 2.209, 2.949], [2.464, 3.01, 4.11], [3.144, 4.209, 10.11], [4.163, 8.995, 6.729], [3.377, 6.6, 7.457], [2.314, 5.878, 0.774], [1.604, 8.373, 6.361], [3.143, 3.546, 1.566], [9.706, 6.479, 7.911], [0.061, 9.909, 4.725], [2.111, 4.62, 7.609], [7.011, 0.674, 9.703], [9.134, 4.918, 9.729], [9.237, 8.528, 2.463], [0.45, 7.657, 1.323], [3.748, 7.452, 3.792], [0.588, 7.242, 4.139], [7.838, 5.426, 5.457], [2.569, 9.859, 10.893], [9.301, 8.978, 8.296], [2.724, 2.288, 8.371], [5.446, 10.093, 8.392], [9.454, 11.098, 10.011], [0.052, 10.12, 2.009], [0.65, 3.383, 9.522], [4.796, 2.364, 3.241], [5.048, 5.031, 0.59], [2.397, 10.925, 8.35], [2.181, 9.497, 3.555], [9.511, 5.938, 3.266], [6.186, 0.831, 4.846], [6.294, 9.861, 6.201], [9.676, 3.29, 2.443], [4.711, 9.911, 4.16], [6.82, 3.94, 10.114], [7.483, 3.987, 7.612], [10.481, 3.694, 7.412], [0.276, 1.296, 7.999], [7.323, 9.987, 3.648], [6.773, 8.346, 1.597], [7.539, 7.588, 6.757], [2.907, 5.455, 5.507], [7.073, 9.183, 10.251], [1.259, 0.792, 3.518], [5.413, 6.391, 5.479], [2.572, 8.448, 8.824], [7.283, 7.492, 4.025], [8.865, 3.099, 5.505], [6.988, 6.531, 10.872], [4.282, 4.912, 3.481], [10.788, 5.222, 1.115], [0.364, 9.745, 9.421]], "Si": [[3.43, 4.716, 0.467], [2.921, 8.134, 7.303], [10.277, 5.922, 9.271], [10.463, 8.787, 1.417], [6.433, 8.01, 0.046], [9.952, 9.612, 9.675], [8.464, 1.174, 10.225], [6.978, 6.79, 5.437], [3.677, 9.0, 3.348], [1.945, 9.787, 9.406], [8.242, 2.823, 1.79], [1.549, 1.837, 4.716], [10.385, 6.411, 4.56], [0.382, 8.418, 5.288], [2.171, 3.695, 8.948], [4.052, 9.474, 0.256], [7.576, 3.932, 5.995], [1.879, 1.112, 7.654], [4.09, 6.084, 4.571], [0.737, 6.279, 0.487], [9.507, 4.879, 2.028], [0.865, 10.4, 3.389], [10.679, 2.607, 8.602], [10.381, 3.578, 5.798], [6.142, 10.403, 4.681], [9.114, 7.789, 7.167], [8.088, 3.824, 9.105], [3.635, 3.467, 3.102], [6.167, 2.21, 4.054], [6.652, 5.003, 0.209], [7.687, 8.587, 2.908], [6.158, 10.468, 9.782]]}}, "structure_relaxed_by_dft": {"cubic_cell_side_angstrom": 11.136, "positions_angstrom": {"B": [[2.768, 5.505, 6.84], [5.297, 9.617, 7.107]], "N": [[7.872, 4.487, 1.355], [0.432, 6.443, 9.97], [9.977, 7.721, 5.698], [9.07, 2.397, 9.208]], "O": [[9.722, 8.8, 11.082], [4.808, 8.092, 10.899], [8.343, 1.716, 0.608], [4.005, 9.293, 1.827], [5.015, 10.674, 10.906], [6.275, 3.343, 5.215], [0.167, 2.459, 5.191], [2.169, 1.097, 6.029], [10.778, 5.037, 5.278], [7.338, 2.198, 2.961], [2.473, 3.005, 4.099], [3.155, 4.208, 10.075], [4.163, 8.953, 6.725], [3.352, 6.569, 7.441], [2.319, 5.871, 0.765], [1.594, 8.372, 6.365], [3.133, 3.535, 1.543], [9.661, 6.462, 7.896], [0.051, 9.908, 4.724], [2.097, 4.581, 7.578], [7.006, 0.68, 9.685], [9.12, 4.906, 9.719], [9.222, 8.502, 2.473], [0.46, 7.65, 1.314], [3.733, 7.444, 3.78], [0.589, 7.247, 4.13], [7.829, 5.427, 5.45], [2.557, 9.846, 10.882], [9.269, 8.962, 8.284], [2.734, 2.264, 8.361], [5.424, 10.093, 8.373], [9.453, 11.072, 10.021], [0.036, 10.106, 2.004], [0.661, 3.359, 9.517], [4.801, 2.362, 3.206], [5.049, 5.025, 0.595], [2.386, 10.879, 8.324], [2.164, 9.487, 3.55], [9.493, 5.933, 3.26], [6.158, 0.838, 4.852], [6.291, 9.837, 6.189], [9.683, 3.287, 2.444], [4.693, 9.9, 4.166], [6.81, 3.925, 10.104], [7.463, 3.985, 7.602], [10.465, 3.698, 7.411], [0.281, 1.291, 7.972], [7.307, 9.984, 3.633], [6.761, 8.334, 1.59], [7.502, 7.572, 6.756], [2.877, 5.448, 5.479], [7.057, 9.165, 10.217], [1.248, 0.804, 3.499], [5.388, 6.367, 5.469], [2.576, 8.412, 8.826], [7.252, 7.489, 4.024], [8.854, 3.1, 5.495], [6.987, 6.519, 10.844], [4.274, 4.906, 3.456], [10.774, 5.224, 1.102], [0.357, 9.705, 9.407]], "Si": [[3.434, 4.713, 0.455], [2.913, 8.108, 7.299], [10.256, 5.918, 9.252], [10.438, 8.764, 1.417], [6.422, 7.994, 0.039], [9.924, 9.58, 9.664], [8.46, 1.168, 10.214], [6.948, 6.779, 5.432], [3.662, 8.993, 3.346], [1.936, 9.752, 9.394], [8.246, 2.815, 1.8], [1.553, 1.837, 4.703], [10.368, 6.409, 4.551], [0.376, 8.415, 5.286], [2.174, 3.675, 8.929], [4.042, 9.462, 0.26], [7.563, 3.932, 5.984], [1.886, 1.097, 7.632], [4.069, 6.072, 4.55], [0.744, 6.276, 0.468], [9.5, 4.875, 2.022], [0.849, 10.391, 3.382], [10.665, 2.597, 8.591], [10.369, 3.582, 5.796], [6.129, 10.391, 4.676], [9.08, 7.776, 7.152], [8.074, 3.812, 9.091], [3.632, 3.459, 3.077], [6.158, 2.21, 4.047], [6.652, 4.993, 0.215], [7.669, 8.577, 2.904], [6.144, 10.458, 9.759]]}}, "run_times": ["melt and quench on the learned potential PET-MAD-S 1.6 (with VASP's single points, to correct its pressure), 6 runs (99 to 101 atoms): 9,198 to 9,739 s each on 4 vCPUs (AMD EPYC).", "r²SCAN+rVV10 relaxation in VASP, 6 runs (99 to 101 atoms): 228 to 748 s each on 16 vCPUs (AMD EPYC, Intel Xeon).", "r²SCAN response to a field in VASP, 4 runs (99 to 101 atoms): 1,041 to 1,917 s each on 16 vCPUs (AMD EPYC).", "r²SCAN response to a field in VASP (again, by damped steps, as the Born charges had missed their sum rule), 2 runs (101 atoms): 858 to 2,435 s each on 16 vCPUs (AMD EPYC, Intel Xeon).", "r²SCAN+rVV10 force constants in VASP, 4 runs (99 to 101 atoms): 668 to 848 s each on 16 vCPUs (AMD EPYC).", "r²SCAN+rVV10 elastic constants in VASP, 6 runs (99 to 101 atoms): 670 to 1,989 s each on 16 vCPUs (AMD EPYC, Intel Xeon).", "HSE06 levels in VASP, 4 runs (99 to 101 atoms): 126 to 182 s each on 16 vCPUs (AMD EPYC).", "r²SCAN optical spectrum in VASP, 4 runs (99 to 101 atoms): 372 to 577 s each on 16 vCPUs (AMD EPYC, Intel Xeon)."]}